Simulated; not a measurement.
{"material": "amorphous SiO₂/largely crystalline HfO₂ with an oxide layer of 50% Al and 50% Ra", "family": "dipole layers between amorphous silica and largely crystalline hafnia", "design": {"dopant": "Ra", "codopant": "Al", "share": 50}, "added_cations_1e14_per_cm2": {"Al": 3.63, "Ra": 3.63}, "method": "Learned potentials made this structure. NEP89 quenched the two films, and PET-MAD relaxed them, and then, with every mass set to 25 u, melted the middle of the stack at 5000 K, held it at 3200 K for 4.5 ps, cooled it to 1400 K in 9 ps and then to 100 K, and relaxed it. r²SCAN at 500 eV (PAW, Γ point, dipole correction) then relaxed it for up to 12 steps, towards 0.12 eV/Å. Atoms tagged 0 stayed where the potentials put them, and those tagged 2 moved as one body. The undoped stacks' and crystalline oxides' values were calculated beforehand in the DFT code, with the same PAW files. A threshold shift is the vacuum step of a blank, which is the same stack with a layer of HfO₂, less this stack's.", "check_against_measurements": "This method missed its check: for six elements, differences between mean shifts were 0.32 V off, where 0.25 was allowed and predicting no change gives 0.44. That supports a large change's direction, and not its size. The other quantities are unchecked. Measured with Al alone, in other stacks: +40 mV for each 10¹⁴/cm² (Suarez-Segovia et al., IEEE Electron Device Letters), and +0.12 V for 0.56 nm of its oxide (Zheng et al., IEEE Transactions on Electron Devices, 2022). No measured shift was compared for Ra.", "limits": "There is no silicon channel, gate metal or fixed charge, and the layer was put at the interface by hand. The potentials have no explicit long-range electrostatics. PET-MAD's energies favour large dipoles more than r²SCAN's do, so it probably exaggerates differences between layers. The slab's free faces can set its gap. The melt's height is fixed by an assumed volume for each oxide, which the added thickness mostly repeats.", "note": "This is one small glass. Its step scatters from glass to glass by 0.6 to 1.2 V, depending on the layer, so only the mean of many is a prediction. A state's shares are as the DFT code divides it among the atoms, and another division would give other shares.", "zero_of_the_shifts": "The blank only adds HfO₂ to HfO₂, which should shift nothing, yet its vacuum step lies 0.26 ± 0.05 V from that of the stack with no layer, for an unknown cause. So the zero of these shifts is unsure by about that much, and those from the blank were mostly more negative than the measured ones.", "threshold_shift_of_all_cells_V": {"mean": -0.494, "standard_error": 0.077, "cells": 127, "mean_from_the_stack_with_no_layer": -0.227}, "r2SCAN": {"vacuum_step_hafnia_less_silica_eV": -1.458, "slab_gap_eV": 3.208, "highest_filled_state_shares": {"O": 0.92, "Si": 0.0, "Hf": 0.01, "Ra": 0.04, "Al": 0.02}, "lowest_empty_state_shares": {"O": 0.48, "Si": 0.0, "Hf": 0.52, "Ra": 0.0, "Al": 0.0}, "threshold_shift_V": -0.217, "largest_force_left_eV_per_angstrom": 0.097, "dopants": {"Al": {"effective_coordination_number": 4.35, "oxygen_bond_angstrom": 1.791, "share_of_its_oxygens_on_Si": 0.41, "share_of_its_oxygens_on_Hf": 0.59}, "Ra": {"effective_coordination_number": 5.36, "oxygen_bond_angstrom": 2.784, "share_of_its_oxygens_on_Si": 0.28, "share_of_its_oxygens_on_Hf": 0.72}}, "Si_O_Si_bridges": 42, "oxygens_on_one_Si": 11, "O_O_bonds": 0}, "structure_from_the_learned_potentials": {"cell_angstrom": [10.5, 10.5, 30.0], "elements": "O O O Si O O O Si Si Si O O O O Si O O O O O O O O O O Si Si O O O Si Si O Si O O Si O O O Si Si Si O Si O O Si O O O O O O O O Si O Si O O Si Si O Si O Si Si O Si O O O Hf O O Hf O O Hf O O O Hf O O Hf Hf Hf O O Hf Hf O O O Hf Hf O O O O O O O Hf O Hf Hf Hf O O O O O O O Hf O O Hf O O Hf O Hf O O O Hf Hf O Hf O O O O O O O O Hf Hf O Ra Al O O O Ra O O O Al Al O O Ra Ra O Al O", "tags": "100111011010110110000010100110101110001000001010011100100010110000110111221221111112122221112211212222122111121212221111221121111111212112222121111111111111111111", "positions_angstrom": [[9.524, 9.996, 11.788], [8.244, 7.063, 5.464], [1.873, 1.411, 7.284], [2.162, 5.459, 11.759], [3.28, 6.276, 12.639], [2.532, 5.987, 10.286], [1.326, 9.439, 7.553], [7.107, 6.133, 11.229], [9.832, 2.613, 9.925], [7.905, 9.722, 8.76], [9.308, 3.216, 13.053], [9.821, 8.393, 6.743], [8.42, 7.008, 11.533], [0.655, 5.788, 12.117], [4.308, 3.884, 6.673], [2.882, 1.064, 11.71], [5.166, 3.587, 10.873], [9.495, 9.501, 9.09], [7.973, 9.884, 5.549], [5.726, 4.216, 5.95], [7.394, 2.097, 5.817], [3.8, 10.243, 7.778], [1.193, 2.055, 13.339], [7.485, 3.846, 7.866], [7.243, 5.759, 9.629], [7.238, 3.66, 6.253], [0.405, 1.994, 7.033], [0.734, 2.432, 10.738], [7.227, 4.729, 12.094], [1.698, 5.361, 8.02], [4.466, 7.491, 12.611], [2.68, 9.256, 8.4], [2.507, 3.849, 11.963], [2.699, 9.925, 11.501], [8.694, 1.705, 10.607], [7.784, 0.582, 7.879], [1.443, 4.853, 6.489], [3.001, 4.612, 5.978], [7.252, 3.48, 14.49], [8.394, 4.509, 5.475], [8.338, 4.94, 8.724], [3.43, 1.327, 7.673], [1.965, 6.646, 8.959], [0.536, 7.417, 9.016], [8.209, 0.353, 11.373], [4.382, 4.26, 8.277], [9.338, 4.158, 9.766], [0.031, 8.687, 8.145], [7.431, 8.528, 7.721], [2.37, 9.682, 9.942], [3.919, 8.923, 11.923], [7.461, 0.722, 12.767], [0.649, 3.451, 6.396], [0.347, 5.81, 5.686], [7.31, 10.009, 10.254], [4.195, 2.248, 6.586], [9.213, 5.822, 6.001], [9.158, 5.789, 7.628], [8.116, 4.328, 13.357], [9.852, 1.128, 6.153], [4.607, 7.737, 14.184], [1.862, 2.343, 11.879], [8.248, 0.815, 6.325], [3.086, 7.684, 8.34], [8.273, 8.459, 6.306], [10.147, 2.132, 8.428], [10.443, 9.537, 13.026], [4.525, 3.286, 9.542], [3.798, 1.894, 9.145], [0.051, 2.931, 14.078], [1.495, 9.536, 12.508], [5.716, 6.904, 11.703], [9.349, 1.044, 22.26], [5.425, 9.881, 22.961], [5.145, 6.159, 20.618], [4.151, 2.738, 24.158], [5.624, 6.202, 22.648], [0.726, 4.261, 14.67], [9.7, 7.873, 21.78], [1.344, 2.507, 18.876], [3.27, 5.374, 18.593], [4.565, 9.64, 20.451], [1.533, 2.823, 16.934], [3.044, 7.764, 23.904], [0.693, 9.794, 16.7], [1.257, 4.414, 22.465], [5.518, 2.668, 22.618], [7.978, 1.002, 23.796], [0.587, 6.411, 22.448], [2.975, 2.836, 19.948], [0.286, 2.296, 20.653], [9.049, 1.354, 19.995], [2.804, 4.417, 23.767], [3.605, 9.719, 24.353], [9.054, 4.077, 21.913], [7.476, 6.879, 21.541], [0.186, 2.613, 22.725], [4.082, 1.025, 19.861], [6.224, 8.15, 23.45], [7.073, 5.989, 24.145], [4.011, 4.322, 22.122], [6.539, 4.387, 22.241], [8.72, 4.787, 16.581], [8.938, 9.523, 23.758], [1.35, 8.359, 22.995], [6.598, 0.087, 17.324], [6.093, 4.317, 19.012], [7.544, 1.378, 14.633], [7.664, 4.816, 20.392], [8.2, 7.623, 23.319], [5.911, 0.74, 15.324], [9.347, 2.672, 24.278], [2.514, 8.176, 18.618], [1.674, 2.747, 24.33], [1.775, 6.173, 24.209], [1.328, 0.756, 22.79], [1.729, 6.62, 20.741], [1.465, 6.261, 18.664], [9.843, 2.217, 15.409], [7.64, 8.766, 18.32], [10.436, 9.852, 22.196], [4.078, 7.792, 22.246], [7.328, 0.823, 19.132], [4.315, 4.413, 20.033], [6.362, 0.059, 24.536], [8.665, 7.961, 19.785], [1.534, 9.58, 20.736], [9.598, 9.875, 20.252], [5.105, 1.392, 18.228], [3.004, 8.344, 20.555], [0.118, 4.258, 16.629], [8.373, 6.115, 19.16], [8.111, 4.315, 23.643], [5.424, 2.539, 20.529], [6.642, 0.94, 22.231], [0.512, 4.451, 18.725], [10.415, 7.824, 18.771], [6.872, 2.754, 24.126], [9.503, 6.048, 23.655], [4.028, 0.942, 22.282], [4.23, 6.03, 24.167], [0.835, 9.738, 18.699], [2.904, 1.138, 23.929], [7.102, 2.493, 17.016], [5.553, 6.999, 17.973], [9.702, 6.603, 12.615], [2.381, 0.62, 18.768], [5.204, 9.291, 17.054], [1.007, 6.072, 16.678], [9.199, 7.498, 16.014], [10.139, 8.028, 13.525], [10.247, 1.1, 18.368], [8.177, 3.112, 19.573], [7.131, 4.087, 16.261], [10.101, 0.48, 15.986], [10.228, 10.477, 14.292], [8.838, 5.67, 13.885], [3.513, 9.965, 15.332], [3.52, 5.105, 15.124], [5.824, 5.208, 16.192], [6.56, 2.516, 18.766], [8.344, 0.095, 16.104]]}, "structure_after_r2SCAN": {"cell_angstrom": [10.5, 10.5, 30.0], "elements": "O O O Si O O O Si Si Si O O O O Si O O O O O O O O O O Si Si O O O Si Si O Si O O Si O O O Si Si Si O Si O O Si O O O O O O O O Si O Si O O Si Si O Si O Si Si O Si O O O Hf O O Hf O O Hf O O O Hf O O Hf Hf Hf O O Hf Hf O O O Hf Hf O O O O O O O Hf O Hf Hf Hf O O O O O O O Hf O O Hf O O Hf O Hf O O O Hf Hf O Hf O O O O O O O O Hf Hf O Ra Al O O O Ra O O O Al Al O O Ra Ra O Al O", "tags": "100111011010110110000010100110101110001000001010011100100010110000110111221221111112122221112211212222122111121212221111221121111111212112222121111111111111111111", "positions_angstrom": [[9.541, 10.018, 11.732], [8.244, 7.063, 5.464], [1.873, 1.411, 7.284], [2.213, 5.519, 11.768], [3.334, 6.342, 12.633], [2.565, 6.009, 10.276], [1.326, 9.439, 7.553], [7.157, 6.179, 11.233], [9.857, 2.631, 9.925], [7.905, 9.722, 8.76], [9.442, 3.344, 13.045], [9.821, 8.393, 6.743], [8.471, 7.052, 11.525], [0.706, 5.878, 12.094], [4.308, 3.884, 6.673], [2.932, 1.121, 11.677], [5.186, 3.575, 10.87], [9.495, 9.501, 9.09], [7.973, 9.884, 5.549], [5.726, 4.216, 5.95], [7.394, 2.097, 5.817], [3.8, 10.243, 7.778], [1.27, 2.132, 13.332], [7.485, 3.846, 7.866], [7.273, 5.773, 9.637], [7.238, 3.66, 6.253], [0.405, 1.994, 7.033], [0.764, 2.457, 10.725], [7.275, 4.795, 12.138], [1.698, 5.361, 8.02], [4.526, 7.538, 12.586], [2.68, 9.256, 8.4], [2.545, 3.906, 11.926], [2.731, 9.983, 11.496], [8.705, 1.74, 10.601], [7.784, 0.582, 7.879], [1.443, 4.853, 6.489], [3.001, 4.612, 5.978], [7.418, 3.564, 14.53], [8.394, 4.509, 5.475], [8.338, 4.94, 8.724], [3.43, 1.327, 7.673], [1.965, 6.646, 8.959], [0.536, 7.417, 9.016], [8.221, 0.383, 11.357], [4.382, 4.26, 8.277], [9.361, 4.173, 9.749], [0.031, 8.687, 8.145], [7.431, 8.528, 7.721], [2.385, 9.693, 9.944], [3.948, 8.984, 11.938], [7.476, 0.762, 12.742], [0.649, 3.451, 6.396], [0.347, 5.81, 5.686], [7.312, 10.033, 10.247], [4.195, 2.248, 6.586], [9.213, 5.822, 6.001], [9.158, 5.789, 7.628], [8.227, 4.426, 13.377], [9.852, 1.128, 6.153], [4.768, 7.768, 14.142], [1.907, 2.398, 11.861], [8.248, 0.815, 6.325], [3.086, 7.684, 8.34], [8.273, 8.459, 6.306], [10.147, 2.132, 8.428], [10.458, 9.611, 12.989], [4.523, 3.286, 9.547], [3.798, 1.894, 9.145], [0.185, 3.074, 14.085], [1.519, 9.641, 12.509], [5.758, 6.961, 11.651], [9.51, 1.312, 22.343], [5.587, 10.148, 23.044], [5.548, 6.26, 20.674], [4.313, 3.006, 24.242], [5.786, 6.469, 22.731], [0.919, 4.382, 14.65], [9.878, 8.134, 21.863], [1.471, 2.764, 18.955], [3.422, 5.691, 18.716], [4.673, 9.904, 20.554], [1.737, 3.097, 17.018], [3.206, 8.031, 23.988], [0.784, 10.043, 16.717], [1.418, 4.682, 22.548], [5.68, 2.936, 22.701], [8.14, 1.269, 23.879], [0.749, 6.678, 22.531], [3.112, 3.084, 20.027], [0.422, 2.605, 20.75], [9.168, 1.65, 20.115], [2.966, 4.684, 23.851], [3.767, 9.986, 24.436], [9.196, 4.366, 22.01], [7.642, 7.196, 21.632], [0.348, 2.88, 22.808], [4.222, 1.281, 19.92], [6.386, 8.417, 23.533], [7.235, 6.256, 24.229], [4.173, 4.589, 22.206], [6.701, 4.654, 22.324], [8.96, 4.916, 16.593], [9.1, 9.79, 23.842], [1.512, 8.626, 23.078], [6.756, 0.328, 17.407], [6.152, 4.513, 18.985], [7.689, 1.465, 14.593], [7.638, 5.153, 20.417], [8.361, 7.89, 23.403], [6.044, 0.971, 15.327], [9.509, 2.939, 24.361], [2.634, 8.467, 18.708], [1.835, 3.014, 24.413], [1.937, 6.44, 24.292], [1.49, 1.023, 22.873], [1.891, 6.89, 20.823], [1.595, 6.542, 18.709], [10.006, 2.33, 15.397], [7.769, 9.06, 18.399], [10.598, 10.119, 22.28], [4.24, 8.059, 22.33], [7.467, 1.076, 19.234], [4.439, 4.642, 20.09], [6.524, 0.326, 24.619], [8.788, 8.247, 19.846], [1.618, 9.87, 20.798], [9.666, 10.148, 20.372], [5.244, 1.64, 18.308], [3.087, 8.644, 20.637], [0.379, 4.529, 16.635], [8.396, 6.418, 19.178], [8.272, 4.582, 23.726], [5.558, 2.794, 20.619], [6.804, 1.207, 22.315], [0.665, 4.731, 18.764], [10.534, 8.086, 18.832], [7.034, 3.021, 24.209], [9.665, 6.315, 23.739], [4.19, 1.209, 22.365], [4.391, 6.297, 24.25], [0.954, 10.022, 18.719], [3.066, 1.405, 24.012], [7.269, 2.676, 17.111], [5.681, 7.214, 17.969], [9.765, 6.691, 12.622], [2.506, 0.872, 18.859], [5.356, 9.558, 17.085], [1.213, 6.348, 16.716], [9.207, 7.674, 16.077], [10.188, 8.118, 13.52], [10.397, 1.373, 18.526], [8.229, 3.392, 19.733], [7.367, 4.227, 16.299], [10.186, 0.6, 15.889], [10.143, 10.588, 14.209], [8.928, 5.772, 13.897], [3.771, 10.064, 15.221], [3.834, 5.126, 15.113], [6.112, 5.392, 16.177], [6.7, 2.75, 18.844], [8.453, 0.246, 16.129]]}, "run_times": ["melt and quench of 2 cells with the learned potential PET-MAD, 64 runs (162 atoms): 1,942 to 4,843 s each on 4 vCPUs (AMD EPYC, Intel Xeon).", "r²SCAN relaxation, 128 runs (162 atoms): 213 to 3,487 s each on 16 vCPUs (AMD EPYC, Intel Xeon).", "HSE06 single point, 4 runs (162 atoms): 489 to 642 s each on 16 vCPUs (AMD EPYC)."]}